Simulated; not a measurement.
{"series": "Cu through monolayer h-BN with a single B vacancy, under biaxial tension", "what_changes": "the strain", "about": "These values are gathered from the members' own records, and the series may have further members that aren't given here. A pair of members is compared in the methods that have both. The methods disagree on it if two put it in opposite orders, each by more than any stated margin, and it's otherwise too close to tell if one is within that margin. Signs are counted likewise. A percentage is null where the mean size is within the margin. Agreement between methods doesn't show that they're right.", "quantities": [{"quantity": "the barrier for one neutral atom to pass through, from where it lands on the upper face (0 where it falls into the opening; a low one can hide a deep trap, as it leaves out the energy to get away), in eV", "methods_and_checks": ["Plane-wave PAW DFT in our DFT code, on a neutral, free-standing sheet. r²SCAN+rVV10 (in TaS₂ and NbS₂, rev-vdW-DF2) relaxed the minima and paths, which the learned potential PET-MAD-S 1.6 proposed, and the other functionals are single points at its structures. The barriers are unchecked, as we found no measured one for a metal's passage through a known opening. Against related measurements, mostly on supported sheets or bulk crystals, r²SCAN+rVV10 missed two of our marks. Taking a top under the free atom's energy plus 0.3 eV as passable, it gave 4 of 5 reported outcomes (3 of them inferred with DFT's help), but not the only one that was blocked, Au at bilayer silica. For K on graphene it gave a binding 46% (0.46 eV) stronger, and a height just over 7% lower, than those on graphite, against marks of 25% and 7%. It met our marks on 6 bond lengths in graphene's holes (1.2% off on average; 4 are EXAFS fits of N-doped carbon powders) and on adatoms' sites and magnetism (5 of 6 right, but not Co's site). The search can miss a lower path or minimum. A second one, with other random starts and twice the effort, moved 5 of 58 random cases' barriers by over 0.1 eV: one down by 0.4 eV (53%), and four up by 8 to 14%. Another learned potential led DFT to a barrier over 0.1 eV lower in 2 of 27 (by 4 to 5%), and to such a deeper minimum in 1 of 28 (by 7% of its binding). Cells about twice as large moved 10 barriers by 0.05 eV on average (1.5% of their mean, but 45% of the smallest), and their binding energies by up to 7%, though the cases that depend most on the k-mesh weren't among them. In 4 cases VASP, on the same structures, differed by up to 0.02 eV in the barrier (at most 8%) and up to 0.13 eV in the binding energy (29% of that one)."], "members": [{"member": "0%", "note": "In r²SCAN+rVV10 the cell's moment is 2 μB at the upper landing and 0 at the top, so the barrier assumes that the spin changes freely on the way. In r²SCAN+rVV10 the opening holds the atom 6.0 eV more tightly than the perfect sheet does, so getting away costs more than passing.", "r²SCAN+rVV10": 0.66, "HSE06+rVV10": 0.72, "rev-vdW-DF2": 0.51, "RPBE": 0.57}, {"member": "2%", "note": "In r²SCAN+rVV10 the opening holds the atom 6.0 eV more tightly than the perfect sheet does, so getting away costs more than passing.", "r²SCAN+rVV10": 0.66, "HSE06+rVV10": 0.64, "rev-vdW-DF2": 0.65, "RPBE": 0.76}, {"member": "4%", "note": "In r²SCAN+rVV10 the opening holds the atom 6.2 eV more tightly than the perfect sheet does, so getting away costs more than passing.", "r²SCAN+rVV10": 0.36, "HSE06+rVV10": 0.34, "rev-vdW-DF2": 0.32, "RPBE": 0.39}, {"member": "6%", "note": "In r²SCAN+rVV10 the opening holds the atom 6.2 eV more tightly than the perfect sheet does, so getting away costs more than passing.", "r²SCAN+rVV10": 0.22, "HSE06+rVV10": 0.19, "rev-vdW-DF2": 0.17, "RPBE": 0.21}], "agreement": {"margin": 0.1, "all methods": {"on_each_member's_sign": {"agree": 4, "disagree": 0}, "on_each_pair's_order": {"agree": 5, "disagree": 0, "too_close_to_tell": 1}}, "HSE06+rVV10 against r²SCAN+rVV10": {"on_each_member's_sign": {"agree": 4, "disagree": 0}, "on_each_pair's_order": {"agree": 5, "disagree": 0, "too_close_to_tell": 1}, "mean_difference": -0.0025, "mean_absolute_difference_as_percent_of_the_mean_size": 6.8, "mean_absolute_difference_in_changes_between_members_as_percent_of_their_mean_size": 16.7}, "rev-vdW-DF2 against r²SCAN+rVV10": {"on_each_member's_sign": {"agree": 4, "disagree": 0}, "on_each_pair's_order": {"agree": 5, "disagree": 0, "too_close_to_tell": 1}, "mean_difference": -0.0625, "mean_absolute_difference_as_percent_of_the_mean_size": 13.2, "mean_absolute_difference_in_changes_between_members_as_percent_of_their_mean_size": 26.5}, "RPBE against r²SCAN+rVV10": {"on_each_member's_sign": {"agree": 4, "disagree": 0}, "on_each_pair's_order": {"agree": 5, "disagree": 0, "too_close_to_tell": 1}, "mean_difference": 0.0075, "mean_absolute_difference_as_percent_of_the_mean_size": 12.1, "mean_absolute_difference_in_changes_between_members_as_percent_of_their_mean_size": 37.7}}}, {"quantity": "the atom's binding energy in the deepest minimum that was found at the opening with the sheet's atoms in their places, from the free atom (positive where it binds), in eV", "methods_and_checks": ["Plane-wave PAW DFT in our DFT code, on a neutral, free-standing sheet. r²SCAN+rVV10 (in TaS₂ and NbS₂, rev-vdW-DF2) relaxed the minima and paths, which the learned potential PET-MAD-S 1.6 proposed, and the other functionals are single points at its structures. The barriers are unchecked, as we found no measured one for a metal's passage through a known opening. Against related measurements, mostly on supported sheets or bulk crystals, r²SCAN+rVV10 missed two of our marks. Taking a top under the free atom's energy plus 0.3 eV as passable, it gave 4 of 5 reported outcomes (3 of them inferred with DFT's help), but not the only one that was blocked, Au at bilayer silica. For K on graphene it gave a binding 46% (0.46 eV) stronger, and a height just over 7% lower, than those on graphite, against marks of 25% and 7%. It met our marks on 6 bond lengths in graphene's holes (1.2% off on average; 4 are EXAFS fits of N-doped carbon powders) and on adatoms' sites and magnetism (5 of 6 right, but not Co's site). The search can miss a lower path or minimum. A second one, with other random starts and twice the effort, moved 5 of 58 random cases' barriers by over 0.1 eV: one down by 0.4 eV (53%), and four up by 8 to 14%. Another learned potential led DFT to a barrier over 0.1 eV lower in 2 of 27 (by 4 to 5%), and to such a deeper minimum in 1 of 28 (by 7% of its binding). Cells about twice as large moved 10 barriers by 0.05 eV on average (1.5% of their mean, but 45% of the smallest), and their binding energies by up to 7%, though the cases that depend most on the k-mesh weren't among them. In 4 cases VASP, on the same structures, differed by up to 0.02 eV in the barrier (at most 8%) and up to 0.13 eV in the binding energy (29% of that one)."], "members": [{"member": "0%", "r²SCAN+rVV10": 6.58, "HSE06+rVV10": 6.08, "rev-vdW-DF2": 6.13, "RPBE": 5.5}, {"member": "2%", "r²SCAN+rVV10": 6.67, "HSE06+rVV10": 6.17, "rev-vdW-DF2": 6.24, "RPBE": 5.46}, {"member": "4%", "r²SCAN+rVV10": 6.84, "HSE06+rVV10": 6.29, "rev-vdW-DF2": 6.45, "RPBE": 5.65}, {"member": "6%", "r²SCAN+rVV10": 6.9, "HSE06+rVV10": 6.31, "rev-vdW-DF2": 6.58, "RPBE": 5.79}], "agreement": {"margin": 0.1, "all methods": {"on_each_member's_sign": {"agree": 4, "disagree": 0}, "on_each_pair's_order": {"agree": 4, "disagree": 0, "too_close_to_tell": 2}}, "HSE06+rVV10 against r²SCAN+rVV10": {"on_each_member's_sign": {"agree": 4, "disagree": 0}, "on_each_pair's_order": {"agree": 4, "disagree": 0, "too_close_to_tell": 2}, "mean_difference": -0.535, "mean_absolute_difference_as_percent_of_the_mean_size": 7.9, "mean_absolute_difference_in_changes_between_members_as_percent_of_their_mean_size": 28.3}, "rev-vdW-DF2 against r²SCAN+rVV10": {"on_each_member's_sign": {"agree": 4, "disagree": 0}, "on_each_pair's_order": {"agree": 4, "disagree": 0, "too_close_to_tell": 2}, "mean_difference": -0.397, "mean_absolute_difference_as_percent_of_the_mean_size": 5.9, "mean_absolute_difference_in_changes_between_members_as_percent_of_their_mean_size": 38.1}, "RPBE against r²SCAN+rVV10": {"on_each_member's_sign": {"agree": 4, "disagree": 0}, "on_each_pair's_order": {"agree": 4, "disagree": 0, "too_close_to_tell": 2}, "mean_difference": -1.15, "mean_absolute_difference_as_percent_of_the_mean_size": 17.0, "mean_absolute_difference_in_changes_between_members_as_percent_of_their_mean_size": 41.6}}}]}